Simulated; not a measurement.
{"formula": "TlCaMnBr5", "space_group": "C2/c", "property": "electric field gradients and quadrupole couplings", "method": {"name": "r²SCAN+U+rVV10 (U = 1.7 eV on Mn)", "program": "dft", "known_error": "In our tests on 74 crystals, none a known magnet or with a U, 83 quadrupole couplings lay typically 10% from the measured ones, but small ones can be far off, and in four salts with nearly degenerate d orbitals Fe's Mössbauer splittings were mostly 1.6 to 3 times too large."}, "notes": ["The gradients are for atoms at rest. Vzz is the tensor's principal value of largest size. A coupling is the size of eQVzz/h, for the isotope's tabulated quadrupole moment Q (Stone, IAEA, INDC(NDS)-0833, 2021). A site's number counts its element's sites in the structure's order.", "Spin–orbit coupling is left out, which can move the gradients at and beside Tl. In our tests it moved some heavy elements' by next to nothing, and Bi's in Bi₂Se₃ by over half.", "We haven't compared a gradient at Tl with measurement, so the known error doesn't cover it.", "The gradients are those of the magnetic state, whose order, uneven filling of the orbitals or slight distortion can give a site a gradient or an asymmetry that the structure's symmetry forbids. Where it makes a site's atoms differ, the largest is given. An NQR line leaves out the hyperfine field of that order, which would split it.", "The remaining notes are on the crystal's structure and ground state.", "In our tests on five chlorides and bromides, the gap in r²SCAN with a U was up to 1.5 eV too narrow.", "With spin–orbit coupling a gap in r²SCAN+U+rVV10 is usually too narrow, so it needn't be nearer the real one than the gap without.", "r²SCAN+U+rVV10 can choose the wrong magnetic order, or give one to a crystal that really has none."], "caution": "The crystal's structure or ground state is in some doubt; see the notes after the results.", "values": {"sites": {"Tl": {"Vzz_1e21_V_per_m2": 13.9, "asymmetry": 0.1}, "Ca": {"Vzz_1e21_V_per_m2": -2.29, "asymmetry": 0.09, "isotope": "43Ca", "quadrupole_coupling_size_MHz": 2.26, "highest_NQR_line_MHz": 0.483}, "Mn": {"Vzz_1e21_V_per_m2": -1.75, "asymmetry": 0.58, "isotope": "55Mn", "quadrupole_coupling_size_MHz": 14.0, "highest_NQR_line_MHz": 3.97}, "Br1": {"Vzz_1e21_V_per_m2": -8.37, "asymmetry": 0.15, "Vzz_axis": "at 84° to its shortest bond (to Ca)", "isotope": "79Br", "quadrupole_coupling_size_MHz": 62.5, "highest_NQR_line_MHz": 31.4}, "Br2": {"Vzz_1e21_V_per_m2": 13.3, "asymmetry": 0.36, "Vzz_axis": "towards a neighbouring Mn", "isotope": "79Br", "quadrupole_coupling_size_MHz": 99.4, "highest_NQR_line_MHz": 50.8}, "Br3": {"Vzz_1e21_V_per_m2": 13.6, "asymmetry": 0.1, "Vzz_axis": "towards a neighbouring Mn", "isotope": "79Br", "quadrupole_coupling_size_MHz": 101, "highest_NQR_line_MHz": 50.7}}}, "structure": {"cell": {"a": 9.25, "b": 12.476, "c": 10.085, "beta": 111.96}, "sites": [["Tl", "4e", 0, 0.3495, 0.25], ["Ca", "4a", 0, 0, 0], ["Mn", "4e", 0, 0.68, 0.25], ["Br", "4e", 0, 0.0936, 0.25], ["Br", "8f", 0.1282, 0.2079, 0.6187], ["Br", "8f", 0.1804, 0.4324, 0.9531]], "relaxed_in": "r²SCAN+U+rVV10 (U = 1.7 eV on Mn)", "starting_structure": "a calculated one from the Alexandria database"}, "ground_state": {"method": "r²SCAN+U+rVV10", "program": "dft", "energy_above_hull_meV_per_atom": 64, "magnetic_order": "antiferromagnetic", "kind_of_order_is_decided_in_this_method": false}, "notes_on_the_results": {"notes": ["By Löwdin's projections, Br1's p orbital along the axis of Vzz holds 1.90 electrons, and the two across it 1.80 each on average; Br2's p orbital along the axis of Vzz holds 1.78 electrons, and the two across it 1.87 each on average; Br3's p orbital along the axis of Vzz holds 1.79 electrons, and the two across it 1.88 each on average. These counts move charge from anions to cations, so they compare only between sites with like neighbours, and to about 0.03 electron. In our tests an imbalance of under 0.2 electron followed the gradient poorly.", "The remaining notes are on the crystal's structure and ground state.", "The magnetic order is undecided, since the lowest states are too close to rank with confidence.", "The gap depends on the order: in r²SCAN+U+rVV10 and on the same k-points, another state, with a net moment of 5.0 μB per formula unit, has a gap that is 0.08 eV narrower."]}, "run_times": {"this_property": ["r²SCAN+U+rVV10 single point with electric field gradients (16 atoms, 84 k-points, spin-polarised): 66 s on 16 vCPUs (Intel Xeon).", "r²SCAN+U+rVV10 single point (16 atoms, 84 k-points, spin-polarised): 1.8 min on 16 vCPUs (Intel Xeon).", "Together these used 47 vCPU-minutes."]}}